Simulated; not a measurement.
{"formula": "Pd2SBr2", "space_group": "I4_1/amd", "property": "band gap", "method": {"name": "HSE06, without phonons or spin–orbit coupling, but for the values that name the coupling", "program": "dft", "known_error": "In our tests on nine compounds of Pd, Pt or Ir without moments, none an oxide, fluoride or chloride, HSE06 missed the measured gap by 0.3 eV on average, either way."}, "notes": ["HSE06's band edges were sought on its k-mesh, at points where the ground state's bands lie at or near their edges, and where its own levels pointed to a narrower gap. So a place that symmetry doesn't fix is usually taken from those bands, and is only rough.", "Coordinates of k are in the reciprocal axes of the conventional cell."], "values": {"band_gap_eV": 1.96, "gap_type": "indirect", "valence_top_at": "zone-boundary point k = (0, 0, 1)", "conduction_bottom_at": "near k = (0.4, 0, 0)", "least_direct_gap_eV": 2.31, "least_direct_gap_at": "near k = (0.47, 0, 0)", "band_gap_with_spin_orbit_eV": 1.96}, "structure": {"origin_choice": 2, "cell": {"a": 6.989, "c": 11.717}, "sites": [["Pd", "8c", 0, 0, 0], ["S", "4a", 0, 0.75, 0.125], ["Br", "8e", 0, 0.25, 0.1502]], "relaxed_in": "r²SCAN+rVV10", "starting_structure": "a calculated one, made by putting other elements into a structure from the Materials Project or the Crystallography Open Database and relaxing it with the learned potential PET-OMat"}, "ground_state": {"method": "r²SCAN+rVV10", "program": "dft", "energy_above_hull_meV_per_atom": 62, "band_gap_eV": 1.03, "magnetic_order": "none"}, "notes_on_the_results": {"notes": ["Spin–orbit coupling doesn't change the gap in r²SCAN on this structure, and so is taken not to change HSE06's."]}, "run_times": {"this_property": ["HSE06 single point with band energies (10 atoms, 75 k-points, bands at 5 k-points): 42 s on 16 vCPUs (Intel Xeon).", "r²SCAN single point, 2 runs (10 atoms): 9 s (32 k-points) and 19 s (128 k-points) on 4 vCPUs (Intel Xeon).", "r²SCAN single point with band energies, 2 runs (10 atoms, 32 k-points): 14 s (bands at 12 k-points) and 16 s (bands at 43 k-points) on 4 vCPUs (Intel Xeon).", "r²SCAN+SOC single point with band energies (10 atoms, 32 k-points, with a search for the band edges over many further k-points): 5 s on 16 vCPUs (AMD EPYC).", "Together these used 16 vCPU-minutes.", "Of these, the runs added for a study of the band edges with spin–orbit coupling (methods run: r²SCAN, r²SCAN+SOC) used 5.2 vCPU-minutes.", "A calculation may also rest on runs that weren't added for it."]}}